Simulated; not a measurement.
{"formula": "AuSnTe", "space_group": "Pca2_1", "property": "plasma frequency and Fermi velocity", "method": {"name": "r²SCAN+rVV10", "program": "The DFT code and BoltzTraP2 26.3.1", "known_error": "In our tests on 28 metals, its plasma frequencies missed the measured ones by 13% in the median and were mostly too high, most of all in the magnets Fe and FeSn, at 1.7 and 2.6 times the measured."}, "notes": ["BoltzTraP2 interpolated the bands from 305 irreducible k-points. The sums over the Fermi surface are at 300 K, without spin–orbit coupling. The plasma frequency is Drude's, unscreened. All electrons are taken to have one mean free path λ, which isn't calculated. Correlations that make electrons heavier are left out."], "values": {"plasma_frequency_eV": 3.68, "rms_fermi_velocity_1e5_m_per_s": 5.29, "resistivity_times_mean_free_path_1e-16_ohm_m2": 21.6, "lowest_plasma_frequency_eV": 3.49, "highest_plasma_frequency_eV": 3.91, "resistivity_times_mean_free_path_along_best_axis_1e-16_ohm_m2": 19.8, "resistivity_times_mean_free_path_along_worst_axis_1e-16_ohm_m2": 24.1}, "structure": {"cell": {"a": 6.75, "b": 6.772, "c": 6.774}, "sites": [["Au", "4a", 0.0081, 0.2401, 0], ["Sn", "4a", 0.1202, 0.1235, 0.3745], ["Te", "4a", 0.128, 0.6273, 0.1231]], "relaxed_in": "r²SCAN+rVV10", "starting_structure": "a calculated one from the Alexandria database"}, "ground_state": {"method": "r²SCAN+rVV10", "program": "dft", "energy_above_hull_meV_per_atom": 19, "magnetic_order": "none"}, "notes_on_the_results": {"notes": ["The plasma frequency is 3.91 eV along c, 3.64 along b and 3.49 along a, with a root mean square of 3.68. On their own k-mesh, these sums have 0.48 states per eV and atom at the Fermi level.", "The resistivity times λ is 19.8 × 10⁻¹⁶ Ω m² along c, 21.4 along b and 24.1 along a, with a harmonic mean of 21.6.", "The remaining notes are on the crystal's structure and ground state.", "The crystal lies 19 meV per atom above another structure of this formula, one built by analogy with a form of PtSnTe, in space group P2_13."]}, "run_times": {"this_property": ["r²SCAN+rVV10 single point with band energies, 5 runs (12 atoms, 128 k-points): from 17 s (bands at 54 k-points) to 58 s (bands at 320 k-points) on 16 vCPUs (AMD EPYC), summing to 3.0 min.", "BoltzTraP2, band interpolation and Boltzmann transport, 3 runs (12 atoms, 4 bands): from 3 s (54 irreducible k-points) to 3 s (305 irreducible k-points) on 4 vCPUs (AMD EPYC), summing to 9 s.", "Together these used 49 vCPU-minutes."]}}